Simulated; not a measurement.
{"formula": "Na2CoSi4O10", "space_group": "P-1", "property": "infrared spectrum", "method": {"name": "r²SCAN+U (U = 2.3 eV on Co), from the harmonic vibrations at Γ and the Born charges, with those charges from Berry phases, and with the electronic permittivity in HSE06", "program": "dft", "known_error": "In our tests of r²SCAN on 200 measured infrared and Raman lines of 41 crystals, half of the frequencies were within 1.6% and nine in ten within 7%, soft ones worst, but no intensity was compared with a measurement; none of those tests was on a magnet."}, "notes": ["In our tests HSE06's electronic permittivity was 5% below the measured one in MnO, and 7 to 25% below PBEsol+U's in four oxides.", "By symmetry, the optical modes are 51Ag, seen in Raman spectra alone; and 48Au, seen in infrared spectra alone.", "Only a few kinds of bond are examined in naming a mode's motion, so it may also stretch others.", "The lines are at their harmonic, transverse frequencies. Stability away from Γ wasn't calculated. Intensities are areas, averaged over directions and for a mole of the formula as it's written. A relative one has the largest as 100, and is null where symmetry forbids the line. Only the main shares of the kinetic energy are given.", "The remaining notes are on the crystal's structure and ground state.", "In our tests on oxides, the gap in r²SCAN with a U missed measured ones by 0.5 eV on average, and was about as often too wide as too narrow.", "r²SCAN+U can choose the wrong magnetic order, or give one to a crystal that really has none."], "caution": "The crystal's structure or ground state is in some doubt; see the notes after the results.", "values": {"infrared_active_lines": 48, "strongest_line_cm-1": 955, "its_intensity_km_per_mol": 1581, "total_intensity_km_per_mol": 10762, "highest_polar_longitudinal_frequency_cm-1": 1186, "lines": [{"frequency_cm-1": 61, "symmetry": "Ag", "relative_intensity": null, "raman_active": true, "kinetic_energy": "O 63%, Si 29%"}, {"frequency_cm-1": 76, "symmetry": "Ag", "relative_intensity": null, "raman_active": true, "kinetic_energy": "O 57%, Si 27%"}, {"frequency_cm-1": 96, "symmetry": "Ag", "relative_intensity": null, "raman_active": true, "kinetic_energy": "Na 52%, O 33%"}, {"frequency_cm-1": 102, "symmetry": "Ag", "relative_intensity": null, "raman_active": true, "kinetic_energy": "O 47%, Na 27%, Si 16%"}, {"frequency_cm-1": 108, "symmetry": "Au", "relative_intensity": 4, "raman_active": false, "kinetic_energy": "Na 68%, O 26%"}, {"frequency_cm-1": 113, "symmetry": "Au", "relative_intensity": 4, "raman_active": false, "kinetic_energy": "Na 86%"}, {"frequency_cm-1": 119, "symmetry": "Ag", "relative_intensity": null, "raman_active": true, "kinetic_energy": "Na 85%"}, {"frequency_cm-1": 122, "symmetry": "Ag", "relative_intensity": null, "raman_active": true, "kinetic_energy": "Na 40%, O 34%"}, {"frequency_cm-1": 123, "symmetry": "Au", "relative_intensity": 1, "raman_active": false, "kinetic_energy": "O 59%, Na 30%"}, {"frequency_cm-1": 133, "symmetry": "Au", "relative_intensity": 0, "raman_active": false, "kinetic_energy": "O 60%, Co 20%"}, {"frequency_cm-1": 135, "symmetry": "Ag", "relative_intensity": null, "raman_active": true, "kinetic_energy": "O 57%, Co 18%, Si 16%"}, {"frequency_cm-1": 138, "symmetry": "Au", "relative_intensity": 0, "raman_active": false, "kinetic_energy": "O 65%"}, {"frequency_cm-1": 147, "symmetry": "Ag", "relative_intensity": null, "raman_active": true, "kinetic_energy": "Na 46%, O 24%, Co 21%"}, {"frequency_cm-1": 151, "symmetry": "Au", "relative_intensity": 0, "raman_active": false, "kinetic_energy": "Na 57%, Co 23%, O 15%"}, {"frequency_cm-1": 157, "symmetry": "Ag", "relative_intensity": null, "raman_active": true, "kinetic_energy": "Na 78%"}, {"frequency_cm-1": 158, "symmetry": "Au", "relative_intensity": 0, "raman_active": false, "kinetic_energy": "Na 37%, O 34%, Co 24%"}, {"frequency_cm-1": 166, "symmetry": "Au", "relative_intensity": 4, "raman_active": false, "kinetic_energy": "O 45%, Na 34%"}, {"frequency_cm-1": 167, "symmetry": "Ag", "relative_intensity": null, "raman_active": true, "kinetic_energy": "Na 36%, Co 28%, O 27%"}, {"frequency_cm-1": 168, "symmetry": "Ag", "relative_intensity": null, "raman_active": true, "kinetic_energy": "O 41%, Co 22%, Na 20%"}, {"frequency_cm-1": 168, "symmetry": "Au", "relative_intensity": 2, "raman_active": false, "kinetic_energy": "Na 60%, O 22%"}, {"frequency_cm-1": 180, "symmetry": "Ag", "relative_intensity": null, "raman_active": true, "kinetic_energy": "O 46%, Co 31%, Si 15%"}, {"frequency_cm-1": 188, "symmetry": "Ag", "relative_intensity": null, "raman_active": true, "kinetic_energy": "Na 45%, O 34%, Co 15%"}, {"frequency_cm-1": 192, "symmetry": "Au", "relative_intensity": 5, "raman_active": false, "kinetic_energy": "Na 41%, O 39%"}, {"frequency_cm-1": 195, "symmetry": "Ag", "relative_intensity": null, "raman_active": true, "kinetic_energy": "Na 50%, O 30%"}, {"frequency_cm-1": 201, "symmetry": "Au", "relative_intensity": 6, "raman_active": false, "kinetic_energy": "O 47%, Na 26%, Co 16%"}, {"frequency_cm-1": 217, "symmetry": "Au", "relative_intensity": 0, "raman_active": false, "kinetic_energy": "O 50%, Na 22%, Si 15%"}, {"frequency_cm-1": 218, "symmetry": "Ag", "relative_intensity": null, "raman_active": true, "kinetic_energy": "O 51%, Co 24%, Na 19%"}, {"frequency_cm-1": 226, "symmetry": "Au", "relative_intensity": 3, "raman_active": false, "kinetic_energy": "O 62%, Na 16%"}, {"frequency_cm-1": 227, "symmetry": "Ag", "relative_intensity": null, "raman_active": true, "kinetic_energy": "O 36%, Na 28%, Co 21%"}, {"frequency_cm-1": 237, "symmetry": "Ag", "relative_intensity": null, "raman_active": true, "kinetic_energy": "O 63%, Si 21%"}, {"frequency_cm-1": 243, "symmetry": "Au", "relative_intensity": 1, "raman_active": false, "kinetic_energy": "O 53%, Na 32%"}, {"frequency_cm-1": 245, "symmetry": "Ag", "relative_intensity": null, "raman_active": true, "kinetic_energy": "O 69%, Si 22%"}, {"frequency_cm-1": 249, "symmetry": "Au", "relative_intensity": 8, "raman_active": false, "kinetic_energy": "O 55%, Co 18%, Si 17%"}, {"frequency_cm-1": 256, "symmetry": "Au", "relative_intensity": 1, "raman_active": false, "kinetic_energy": "O 84%"}, {"frequency_cm-1": 261, "symmetry": "Ag", "relative_intensity": null, "raman_active": true, "kinetic_energy": "O 85%"}, {"frequency_cm-1": 272, "symmetry": "Au", "relative_intensity": 0, "raman_active": false, "kinetic_energy": "O 87%"}, {"frequency_cm-1": 277, "symmetry": "Ag", "relative_intensity": null, "raman_active": true, "kinetic_energy": "O 59%, Si 20%, Na 15%"}, {"frequency_cm-1": 280, "symmetry": "Ag", "relative_intensity": null, "raman_active": true, "kinetic_energy": "O 80%"}, {"frequency_cm-1": 284, "symmetry": "Au", "relative_intensity": 3, "raman_active": false, "kinetic_energy": "O 55%, Si 28%"}, {"frequency_cm-1": 293, "symmetry": "Ag", "relative_intensity": null, "raman_active": true, "kinetic_energy": "O 88%"}, {"frequency_cm-1": 298, "symmetry": "Au", "relative_intensity": 10, "raman_active": false, "kinetic_energy": "O 66%, Co 19%"}, {"frequency_cm-1": 326, "symmetry": "Au", "relative_intensity": 1, "raman_active": false, "kinetic_energy": "O 69%, Si 29%"}, {"frequency_cm-1": 329, "symmetry": "Ag", "relative_intensity": null, "raman_active": true, "kinetic_energy": "O 81%, Si 16%"}, {"frequency_cm-1": 332, "symmetry": "Ag", "relative_intensity": null, "raman_active": true, "kinetic_energy": "O 66%, Si 22%"}, {"frequency_cm-1": 350, "symmetry": "Ag", "relative_intensity": null, "raman_active": true, "kinetic_energy": "O 83%"}, {"frequency_cm-1": 350, "symmetry": "Au", "relative_intensity": 1, "raman_active": false, "kinetic_energy": "O 83%"}, {"frequency_cm-1": 359, "symmetry": "Au", "relative_intensity": 0, "raman_active": false, "kinetic_energy": "O 76%, Si 19%"}, {"frequency_cm-1": 378, "symmetry": "Au", "relative_intensity": 8, "raman_active": false, "kinetic_energy": "O 79%"}, {"frequency_cm-1": 387, "symmetry": "Ag", "relative_intensity": null, "raman_active": true, "kinetic_energy": "O 74%, Si 18%"}, {"frequency_cm-1": 399, "symmetry": "Ag", "relative_intensity": null, "raman_active": true, "kinetic_energy": "O 85%"}, {"frequency_cm-1": 403, "symmetry": "Au", "relative_intensity": 16, "raman_active": false, "kinetic_energy": "O 74%, Si 24%"}, {"frequency_cm-1": 409, "symmetry": "Ag", "relative_intensity": null, "raman_active": true, "kinetic_energy": "O 70%, Si 30%"}, {"frequency_cm-1": 416, "symmetry": "Au", "relative_intensity": 0, "raman_active": false, "kinetic_energy": "O 71%, Si 27%"}, {"frequency_cm-1": 424, "symmetry": "Au", "relative_intensity": 39, "raman_active": false, "kinetic_energy": "O 72%, Si 25%"}, {"frequency_cm-1": 428, "symmetry": "Au", "relative_intensity": 2, "raman_active": false, "kinetic_energy": "O 74%, Si 25%"}, {"frequency_cm-1": 428, "symmetry": "Ag", "relative_intensity": null, "raman_active": true, "kinetic_energy": "O 73%, Si 25%"}, {"frequency_cm-1": 438, "symmetry": "Ag", "relative_intensity": null, "raman_active": true, "kinetic_energy": "O 75%, Si 24%"}, {"frequency_cm-1": 443, "symmetry": "Ag", "relative_intensity": null, "raman_active": true, "kinetic_energy": "O 78%, Si 21%"}, {"frequency_cm-1": 453, "symmetry": "Au", "relative_intensity": 14, "raman_active": false, "kinetic_energy": "O 62%, Si 37%"}, {"frequency_cm-1": 459, "symmetry": "Ag", "relative_intensity": null, "raman_active": true, "kinetic_energy": "O 66%, Si 32%"}, {"frequency_cm-1": 463, "symmetry": "Au", "relative_intensity": 3, "raman_active": false, "kinetic_energy": "O 82%"}, {"frequency_cm-1": 477, "symmetry": "Au", "relative_intensity": 9, "raman_active": false, "kinetic_energy": "O 67%, Si 29%"}, {"frequency_cm-1": 496, "symmetry": "Ag", "relative_intensity": null, "raman_active": true, "kinetic_energy": "O 84%"}, {"frequency_cm-1": 501, "symmetry": "Au", "relative_intensity": 3, "raman_active": false, "kinetic_energy": "O 87%"}, {"frequency_cm-1": 507, "symmetry": "Ag", "relative_intensity": null, "raman_active": true, "kinetic_energy": "O 71%, Si 26%"}, {"frequency_cm-1": 522, "symmetry": "Ag", "relative_intensity": null, "raman_active": true, "kinetic_energy": "O 81%, Si 16%"}, {"frequency_cm-1": 531, "symmetry": "Au", "relative_intensity": 12, "raman_active": false, "kinetic_energy": "O 82%, Si 17%"}, {"frequency_cm-1": 592, "symmetry": "Au", "relative_intensity": 24, "raman_active": false, "kinetic_energy": "O 55%, Si 43%"}, {"frequency_cm-1": 602, "symmetry": "Ag", "relative_intensity": null, "raman_active": true, "kinetic_energy": "O 59%, Si 41%"}, {"frequency_cm-1": 635, "symmetry": "Au", "relative_intensity": 5, "raman_active": false, "kinetic_energy": "O 63%, Si 36%"}, {"frequency_cm-1": 660, "symmetry": "Ag", "relative_intensity": null, "raman_active": true, "kinetic_energy": "Si 60%, O 39%"}, {"frequency_cm-1": 684, "symmetry": "Au", "relative_intensity": 18, "raman_active": false, "kinetic_energy": "Si 55%, O 45%"}, {"frequency_cm-1": 688, "symmetry": "Ag", "relative_intensity": null, "raman_active": true, "kinetic_energy": "O 50%, Si 49%"}, {"frequency_cm-1": 715, "symmetry": "Ag", "relative_intensity": null, "raman_active": true, "kinetic_energy": "O 51%, Si 49%"}, {"frequency_cm-1": 738, "symmetry": "Au", "relative_intensity": 5, "raman_active": false, "kinetic_energy": "Si 68%, O 32%", "motion": "stretches Si–O"}, {"frequency_cm-1": 772, "symmetry": "Au", "relative_intensity": 5, "raman_active": false, "kinetic_energy": "Si 76%, O 24%", "motion": "stretches Si–O"}, {"frequency_cm-1": 785, "symmetry": "Au", "relative_intensity": 4, "raman_active": false, "kinetic_energy": "Si 75%, O 25%", "motion": "stretches Si–O"}, {"frequency_cm-1": 789, "symmetry": "Ag", "relative_intensity": null, "raman_active": true, "kinetic_energy": "Si 76%, O 23%", "motion": "stretches Si–O"}, {"frequency_cm-1": 799, "symmetry": "Ag", "relative_intensity": null, "raman_active": true, "kinetic_energy": "Si 74%, O 26%", "motion": "stretches Si–O"}, {"frequency_cm-1": 953, "symmetry": "Ag", "relative_intensity": null, "raman_active": true, "kinetic_energy": "O 76%, Si 24%", "motion": "stretches Si–O"}, {"frequency_cm-1": 955, "symmetry": "Au", "relative_intensity": 100, "raman_active": false, "kinetic_energy": "O 76%, Si 24%", "motion": "stretches Si–O"}, {"frequency_cm-1": 988, "symmetry": "Ag", "relative_intensity": null, "raman_active": true, "kinetic_energy": "O 75%, Si 25%", "motion": "stretches Si–O"}, {"frequency_cm-1": 989, "symmetry": "Au", "relative_intensity": 42, "raman_active": false, "kinetic_energy": "O 62%, Si 38%", "motion": "stretches Si–O"}, {"frequency_cm-1": 1001, "symmetry": "Ag", "relative_intensity": null, "raman_active": true, "kinetic_energy": "O 67%, Si 33%", "motion": "stretches Si–O"}, {"frequency_cm-1": 1005, "symmetry": "Au", "relative_intensity": 41, "raman_active": false, "kinetic_energy": "O 78%, Si 22%", "motion": "stretches Si–O"}, {"frequency_cm-1": 1010, "symmetry": "Ag", "relative_intensity": null, "raman_active": true, "kinetic_energy": "O 76%, Si 24%", "motion": "stretches Si–O"}, {"frequency_cm-1": 1022, "symmetry": "Au", "relative_intensity": 79, "raman_active": false, "kinetic_energy": "O 72%, Si 28%", "motion": "stretches Si–O"}, {"frequency_cm-1": 1030, "symmetry": "Ag", "relative_intensity": null, "raman_active": true, "kinetic_energy": "O 63%, Si 37%", "motion": "stretches Si–O"}, {"frequency_cm-1": 1031, "symmetry": "Au", "relative_intensity": 48, "raman_active": false, "kinetic_energy": "O 73%, Si 27%", "motion": "stretches Si–O"}, {"frequency_cm-1": 1039, "symmetry": "Ag", "relative_intensity": null, "raman_active": true, "kinetic_energy": "O 64%, Si 36%", "motion": "stretches Si–O"}, {"frequency_cm-1": 1046, "symmetry": "Au", "relative_intensity": 72, "raman_active": false, "kinetic_energy": "O 63%, Si 37%", "motion": "stretches Si–O"}, {"frequency_cm-1": 1064, "symmetry": "Au", "relative_intensity": 27, "raman_active": false, "kinetic_energy": "O 76%, Si 24%", "motion": "stretches Si–O"}, {"frequency_cm-1": 1066, "symmetry": "Ag", "relative_intensity": null, "raman_active": true, "kinetic_energy": "O 79%, Si 21%", "motion": "stretches Si–O"}, {"frequency_cm-1": 1070, "symmetry": "Au", "relative_intensity": 8, "raman_active": false, "kinetic_energy": "O 66%, Si 34%", "motion": "stretches Si–O"}, {"frequency_cm-1": 1089, "symmetry": "Ag", "relative_intensity": null, "raman_active": true, "kinetic_energy": "O 79%, Si 21%", "motion": "stretches Si–O"}, {"frequency_cm-1": 1094, "symmetry": "Au", "relative_intensity": 5, "raman_active": false, "kinetic_energy": "O 79%, Si 21%", "motion": "stretches Si–O"}, {"frequency_cm-1": 1120, "symmetry": "Ag", "relative_intensity": null, "raman_active": true, "kinetic_energy": "O 74%, Si 26%", "motion": "stretches Si–O"}, {"frequency_cm-1": 1129, "symmetry": "Au", "relative_intensity": 32, "raman_active": false, "kinetic_energy": "O 74%, Si 26%", "motion": "stretches Si–O"}, {"frequency_cm-1": 1129, "symmetry": "Ag", "relative_intensity": null, "raman_active": true, "kinetic_energy": "O 63%, Si 37%", "motion": "stretches Si–O"}]}, "structure": {"cell": {"a": 6.948, "b": 7.682, "c": 9.789, "alpha": 101.34, "beta": 102.72, "gamma": 115.47}, "sites": [["Na", "2i", 0.1602, 0.258, 0.478], ["Na", "2i", 0.2366, 0.7742, 0.9213], ["Co", "2i", 0.2554, 0.1919, 0.0788], ["Si", "2i", 0.1087, 0.8638, 0.2404], ["Si", "2i", 0.262, 0.5637, 0.305], ["Si", "2i", 0.3098, 0.1192, 0.7464], ["Si", "2i", 0.4066, 0.7864, 0.6391], ["O", "2i", 0.0675, 0.8937, 0.0823], ["O", "2i", 0.0741, 0.125, 0.6822], ["O", "2i", 0.0963, 0.6445, 0.2296], ["O", "2i", 0.1549, 0.3265, 0.2268], ["O", "2i", 0.2475, 0.895, 0.6378], ["O", "2i", 0.2854, 0.5996, 0.4808], ["O", "2i", 0.3503, 0.046, 0.3647], ["O", "2i", 0.3869, 0.1427, 0.9162], ["O", "2i", 0.4346, 0.7091, 0.7758], ["O", "2i", 0.4844, 0.2949, 0.6959]], "relaxed_in": "r²SCAN+U (U = 2.3 eV on Co)", "starting_structure": "a calculated one from the Materials Project"}, "ground_state": {"method": "r²SCAN+U", "program": "dft", "energy_above_hull_meV_per_atom": 0, "magnetic_order": "ferromagnetic", "kind_of_order_is_decided_in_this_method": false}, "notes_on_the_results": {"notes": ["The Born charges, as means over directions and each element's atoms, are 1.11 for Na, 2.09 for Co, 3.14 for Si and −1.69 for O. A line's dipole needn't follow from the mean Born charges, since their principal values run from 1.50 to 2.56 for Co and from −3.03 to −1.00 for O.", "The remaining notes are on the crystal's structure and ground state.", "The magnetic order is undecided, since the lowest states are too close to rank with confidence."]}, "run_times": {"this_property": ["r²SCAN+U finite-difference Γ-point phonons with their ground state (34 atoms, 24 k-points, spin-polarised): 58 min on 16 vCPUs (Intel Xeon).", "r²SCAN+U single point with Berry-phase polarisation, 103 runs (34 atoms, 36 k-points, spin-polarised): 14 to 85 s each on 16 vCPUs, summing to 74 min.", "HSE06 single point (34 atoms, 8 k-points, spin-polarised): 11 min on 16 vCPUs (Intel Xeon).", "HSE06 DFPT permittivity and Born charges with their ground state (34 atoms, 8 k-points, further k-points of its own for the field's response, spin-polarised): 13 min on 32 vCPUs (Intel Xeon).", "Together these used 45 vCPU-hours."]}}